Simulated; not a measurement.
{"formula": "Y6NiTe2", "space_group": "P-62m", "property": "electric field gradients and quadrupole couplings", "method": {"name": "r²SCAN+rVV10", "program": "our DFT code", "known_error": "In our tests on 74 crystals, none a known magnet or with a U, 83 quadrupole couplings lay typically 10% from the measured ones, but small ones can be far off, and in four salts with nearly degenerate d orbitals Fe's Mössbauer splittings were mostly 1.6 to 3 times too large."}, "notes": ["The gradients are for atoms at rest. Vzz is the tensor's principal value of largest size. A coupling is the size of eQVzz/h, for the isotope's tabulated quadrupole moment Q (Stone, IAEA, INDC(NDS)-0833, 2021). A site's number counts its element's sites in the structure's order.", "Spin–orbit coupling is left out, which can move the gradients at and beside Te. In our tests it moved some heavy elements' by next to nothing, and Bi's in Bi₂Se₃ by over half.", "The gradient at Ni is less sure than the known error says. In our repeats of gradients over 0.3 × 10²¹ V/m² that passed our other checks, our DFT code's and VASP's sizes differed by over a quarter at 17 of 48 sites of Ni and 12 of 44 of Ir, against 4% of all others."], "caution": "Some of these results are doubtful; see the notes after them.", "values": {"sites": {"Y1": {"Vzz_1e21_V_per_m2": -4.09, "asymmetry": 0.82}, "Y2": {"Vzz_1e21_V_per_m2": -5.56, "asymmetry": 0.21}, "Ni": {"Vzz_1e21_V_per_m2": 8.25, "asymmetry": 0.08, "Vzz_axis": "along c", "isotope": "61Ni", "quadrupole_coupling_size_MHz": 32.3, "highest_NQR_line_MHz": 16.2}, "Te": {"Vzz_1e21_V_per_m2": -11.0, "asymmetry": 0.08}}}, "structure": {"cell": {"a": 8.362, "c": 3.929}, "sites": [["Y", "3f", 0.4036, 0, 0], ["Y", "3g", 0.763, 0, 0.5], ["Ni", "1a", 0, 0, 0], ["Te", "2d", "1/3", "2/3", 0.5]], "relaxed_in": "r²SCAN+rVV10", "starting_structure": "a calculated one from the Alexandria database"}, "ground_state": {"method": "r²SCAN+rVV10", "program": "our DFT code", "energy_above_hull_meV_per_atom": 16, "magnetic_order": "antiferromagnetic", "kind_of_order_is_decided_in_this_method": false}, "notes_on_the_results": {"notes": ["At Ni, a coarser mesh of k-points changes the gradient by 6%.", "At Y1, Y2 and Te, a coarser mesh of k-points may change the gradient by up to a quarter, or by 0.04 × 10²¹ V/m² where it is small.", "The gradients are those of the magnetic state, whose order, uneven filling of the orbitals or slight distortion can give a site a gradient or an asymmetry that the structure's symmetry forbids. Where it makes a site's atoms differ, the largest is given. Vzz runs from −4.09 to +3.56 at Y1 and from −5.56 to −4.09 at Y2. An NQR line leaves out the hyperfine field of that order, which would split it.", "Where the asymmetry is near 1, Vzz's sign and axis say little.", "The remaining notes are on the crystal's structure and ground state.", "The magnetic order is undecided, since the lowest states are too close to rank with confidence. DFT often gives a metal weak moments that the real one lacks, so this one's may not be real.", "In its magnetic order, a distortion strains the crystal by up to 0.3% and shifts atoms by up to 0.02 Å, which is averaged out in the structure that is given."]}, "run_times": {"this_property": ["Our DFT code, r²SCAN+rVV10 single point with electric field gradients, with its SCF unconverged, 2 runs (18 atoms, 384 k-points, spin-polarised): 8.8 to 22 min each on 16 vCPUs (AMD EPYC).", "Our DFT code, r²SCAN+rVV10 single point with electric field gradients, 2 runs (18 atoms, spin-polarised): 9.4 min (198 k-points) and 15 min (384 k-points) on 16 vCPUs (AMD EPYC).", "Our DFT code, r²SCAN+rVV10 single point (18 atoms, 234 k-points, spin-polarised): 15 min on 16 vCPUs (AMD EPYC).", "Together these used 19 vCPU-hours."]}}